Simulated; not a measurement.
{"property": "core-level binding energies and their shifts (XPS)", "surface": "AlN(10-10), with one OH on each top Al and one H on each top N", "species": "HBr (hydrogen bromide), after a reaction on the surface. It is split into Br (with no bond to the surface) and H (bonded to the surface's O). Within the adsorbate 1 Br–H bond opened.", "structure_from": "r²SCAN+rVV10 in our DFT code relaxed it, after a search with a learned potential. That search was for the whole adsorbate and met this product on the way, so other products may lie lower, and the barrier to it wasn't calculated. In that functional it lies at -0.94 eV from the clean slab and the free adsorbate.", "series": ["Core levels of the products of the adsorption of the hydrogen halides on AlN(10-10), with one OH on each top Al and one H on each top N, changing the halogen", "Core levels of the products of the adsorption of HBr on AlN(10-10), changing how the surface is ended"], "slab": "The slab was cut from the bulk crystal, with 4 bilayers and the same ending on its back. That and the lowest 2 bilayers are held. The best arrangements from annealing with the learned potential PET-MAD-S were at most 0.01 eV lower in DFT. Here its cell has 48 Al, 48 N, 12 O, 25 H and Br in all, on 0.93 nm², which makes 1.08 of the added species per nm². The clean face is metastable, as a rearranged form of a slab of 132 atoms lies about 1.3 eV lower in r²SCAN+rVV10.", "definition": "A binding energy is the energy that takes one electron out of that atom's core shell, with the other electrons relaxed and the nuclei held, as in the main line of an X-ray photoelectron spectrum (XPS). It counts from the clean face's vacuum level, with the substrate's own lines held where they are on the clean face, as spectra are aligned in practice. A measured spectrum counts from the sample's Fermi level, and so lies several eV lower, so it's the distances between the lines here, the substrate's included, that compare with one. A shift is this line less the other, so that a positive one is a higher binding energy. Its initial-state part is the change in the depth of the shell's Kohn–Sham level without a hole, and its final-state part is the rest, which is negative where the hole is better screened. Satellites, multiplets and vibrations are left out.", "method": "Plane-wave PAW DFT in VASP 6.6.1, in r²SCAN, HSE06 and PBEsol, all on that one structure, with a cutoff of 450 eV, real-space projectors, Gaussian smearing of 0.05 eV, the Γ point, and the Coulomb kernel cut off across the vacuum. The PAW files are Al_GW, N_GW, O, H and Br_GW. Each energy is the difference of two self-consistent total energies, with and without the hole (ΔSCF). The hole is spherical and has no spin, and the rest of the core is frozen. The runs have no spin. The electron leaves the slab. Our own classical correction turns the thin slab, with a hole in every cell, into a thick solid with one hole. It treats the hole as a charge in a layered dielectric (after Komsa and Pasquarello, Phys. Rev. Lett. 110, 095505, 2013), whose permittivity is the slab's own answer to a field in r²SCAN. With a hole the bands' fillings are held, with few or no empty bands, so VASP's warnings of too few bands and of their order are expected. The energy is minimised until a step gains under 3 meV, or for at most 16 steps (twice, if those still gain over 30), in PBEsol from the ground state's orbitals, and then in each other functional from the last one's. That aims at the state which grows out of the ground state, though where the hole pulls an empty level down, electrons can drift into it. Charges are Bader's, from critic2, and count the hole's own. They're only a rough guide to a shift, since a hole makes its atom's basin swell, and the border between two atoms of one element moves easily. So a species' gain of Bader electrons overstates what the hole draws from the slab, most of all where its atom is bonded to the surface. A bond here is a distance within about 0.4 Å of the sum of two covalent radii.", "scale": "The calculation gives only differences, so each functional is made to match one measured line of each element, which no shift depends on: Br 3d5/2 at 77.36 eV in HBr gas (as given by Beach, 1985); O 1s at 539.9 eV in H2O gas (as given by Ozaki et al., 2016); Al 2p3/2 at 72.7 eV from the Fermi level in aluminium (as given by Preobrajenski et al., 2021), with HSE06 made to match r²SCAN on AlCl3 gas instead; N 1s at 405.52 eV in NH3 gas (as given by Jana and Herbert, 2023). ", "known_errors": "Our lab check was on OH, water and small molecules on oxides, half of them on TiO₂. r²SCAN missed 14 measured shifts between two lines of one element in one sample by 0.30 eV on average, or 11% of their mean size (HSE06 by 0.31 eV and PBEsol by 0.29 eV), and by 1.1 at most, and had the right sign in 14 of the 14 of 0.2 eV or more. It missed 4 distances between lines of unlike elements by 0.34 eV on average, or 0.16% (HSE06 by 0.26 eV and PBEsol by 0.53 eV), and by 0.5 at most. That met our own marks. It had no case like this one, with such a species on this sort of substrate, so these values' errors may be larger. The scale of Al is set in a metallic crystal, and carries over to other materials less well. On such scales r²SCAN's binding energies of gases were off from measurements by -0.1 to +0.1 eV for Sn, -1.2 to -0.3 eV for Ti, -1.1 to -0.3 eV for Cr, +0.3 to +0.4 eV for Fe and +0.2 to +0.9 eV for Co (at most 0.3%), and no other element was tested. A distance between such a line and another element's has that error too, and shifts between like compounds should be surer. On the molecules by which we chose the PAW files, r²SCAN's shifts differed on average from those of all-electron PySCF, whose whole core relaxes, by 0.08 eV for Br (3%; 4 molecules; 0.01 eV in the final-state part alone), 0.03 eV for O (2%; 8 molecules; 0.05 eV in the final-state part alone), 0.15 eV for Al (6%; 6 molecules; 0.09 eV in the final-state part alone) and 0.04 eV for N (1%; 8 molecules; 0.02 eV in the final-state part alone). In tests on a few insulators and semiconductors, a line moved by 0.03 eV on average and 0.16 at most with the holes twice as far apart, at the same coverage (21 holes, in PBEsol); by 0.03 eV on average and 0.10 at most with a thicker slab (9 holes, in PBEsol); by 0.01 eV on average and 0.08 at most with a finer k-mesh (15 holes, in PBEsol); by 0.03 eV on average and 0.13 at most with a cutoff of 600 eV and exact projectors (9 holes, in r²SCAN). Between our thin slabs of one compound, the distance of the substrate's own lines from each other varies by up to about 0.4 eV (0.7 in SrTiO₃). No shift of a surface species from a free molecule was checked against measurements, and such a one also has the error of the face's vacuum level. The lines are for this coverage, and include the field of the species in the other cells. In three PBEsol tests outside metals, a quarter of the coverage moved a line by 0.14 to 0.37 eV, or 14 to 27% of the species' change to the vacuum level. A line also depends on its structure: bonds 0.02 Å shorter moved one molecule's Hf 4f by 0.22 eV.", "substrate": {"about": "Its own lines are of a hole on one atom near the clean slab's middle, which is only 6 Å under its outermost atoms, moved by their initial-state shifts to the mean of that element's atoms there.", "binding_energy_eV": {"Al 2p3/2": {"r²SCAN": 78.35, "HSE06": 78.31, "PBEsol": 78.13}, "N 1s": {"r²SCAN": 401.78, "HSE06": 401.89, "PBEsol": 401.87}}, "electronic_permittivity_in_the_slab's_middle_in_r²SCAN": 4.1, "change_of_the_vacuum_level_from_the_clean_face's_in_r²SCAN_eV": 0.81}, "lines": [{"line": "Br 3d5/2", "atom": "Br1", "which_is": "Br (which has no bond to the surface)", "atoms_like_it_with_itself": 1, "hydrogen_bonds": ["accepted from N, 2.44 Å from the H", "accepted from N, 2.75 Å from the H", "accepted from O, 1.99 Å from the H", "accepted from O, 2.32 Å from the H"], "height_over_the_clean_face's_outermost_heavy_atom_ang": 1.4, "binding_energy_eV": {"r²SCAN": 72.91, "HSE06": 72.88, "PBEsol": 73.0}, "shifts": [{"from": "free HBr's Br bonded to H", "eV": {"r²SCAN": -4.45, "HSE06": -4.48, "PBEsol": -4.37}, "initial-state_part_in_r²SCAN_eV": -2.33, "final-state_part_in_r²SCAN_eV": -2.12}], "in_r²SCAN": {"bader_charge_without_and_with_the_hole_e": [-0.71, 0.07], "species'_gain_of_bader_electrons_with_the_hole": 0.21, "correction_for_the_hole's_images_already_included_eV": 4.01}}, {"line": "O 1s", "atom": "O2", "which_is": "surface O bonded to 2 H and Al", "atoms_like_it_with_itself": 1, "bond_lengths_ang": {"H": [1.01, 1.03], "Al": [1.82]}, "hydrogen_bonds": ["donated to O, 1.60 Å from the H", "donated to Br, 1.99 Å from the H"], "height_over_the_clean_face's_outermost_heavy_atom_ang": 0.1, "binding_energy_eV": {"r²SCAN": 538.45, "HSE06": 538.43, "PBEsol": 538.3}, "in_r²SCAN": {"bader_charge_without_and_with_the_hole_e": [-1.47, -0.89], "correction_for_the_hole's_images_already_included_eV": 3.78}}], "agreement_of_the_functionals": {"shifts_whose_sign_they_agree_on": 1, "shifts_whose_sign_they_disagree_on": 0, "their_mean_span": "0.11 eV, or 3% of the shifts' mean size"}, "clean_face's_top_atoms'_binding_energies_in_r²SCAN_eV": ["O bonded to H and Al, 0.0 Å deep: 536.44"], "structure": {"about": "In Å, with z along the outward normal. The atoms with lines are numbered, and the rest of the species and the slab's nearest atoms follow.", "cell_ang": [[10.556, 0.0, 0.0], [-4.685, 8.773, 0.0], [0.0, 0.0, 25.0]], "atoms": ["Br1 0.00 0.00 0.00", "O2 0.41 2.69 -1.30", "H 1.33 3.06 -1.08", "H 0.24 1.82 -0.76", "Al -0.04 2.92 -3.04", "H -2.06 0.76 -0.74", "H 1.22 0.34 -2.09", "O 2.75 3.74 -1.38", "H -1.45 -1.00 -2.11", "H -1.14 4.94 -2.16", "N 1.59 3.12 -3.93", "N -0.94 4.56 -3.10", "N -1.14 1.65 -3.87", "H 0.12 -3.10 -0.72", "O -2.81 0.96 -1.32", "N 1.42 0.16 -3.08", "Al 2.69 4.36 -3.02", "H 3.38 4.12 -0.77", "Al 2.48 1.45 -3.93", "H -1.62 7.07 -0.77"]}, "run_times": ["the ground state of a slab in VASP, in PBEsol and then r²SCAN and then HSE06, with its answer to a field (134 atoms): 758 s on 16 vCPUs (AMD EPYC).", "a core hole of a slab in VASP, in PBEsol and then r²SCAN and then HSE06, 2 runs (134 atoms): 427 to 562 s each on 16 vCPUs (AMD EPYC, Intel Xeon)."]}